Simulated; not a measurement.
{"formula": "Cs3Ag2ScF9", "space_group": "P-3m1", "property": "electric field gradients and quadrupole couplings", "method": {"name": "r²SCAN", "program": "dft", "known_error": "In our tests on 74 crystals, none a known magnet or with a U, 83 quadrupole couplings lay typically 10% from the measured ones, but small ones can be far off, and in four salts with nearly degenerate d orbitals Fe's Mössbauer splittings were mostly 1.6 to 3 times too large."}, "notes": ["The gradients are for atoms at rest. Vzz is the tensor's principal value of largest size. A coupling is the size of eQVzz/h, for the isotope's tabulated quadrupole moment Q (Stone, IAEA, INDC(NDS)-0833, 2021). A site's number counts its element's sites in the structure's order.", "The gradients are those of the magnetic state, whose order, uneven filling of the orbitals or slight distortion can give a site a gradient or an asymmetry that the structure's symmetry forbids. Where it makes a site's atoms differ, the largest is given. An NQR line leaves out the hyperfine field of that order, which would split it.", "The remaining notes are on the crystal's structure and ground state.", "Without a U, r²SCAN can turn an insulating oxide or halide with moments into a metal.", "r²SCAN can give a metal moments that are too large, or that the real one lacks, and can choose the wrong order."], "caution": "Some of these results are doubtful; see the notes after them.", "structure": {"cell": {"a": 6.294, "c": 7.761}, "sites": [["Cs", "1a", 0, 0, 0], ["Cs", "2d", "1/3", "2/3", 0.3188], ["Ag", "2d", "1/3", "2/3", 0.8296], ["Sc", "1b", 0, 0, 0.5], ["F", "3e", 0.5, 0, 0], ["F", "6i", 0.1525, 0.8475, 0.6493]], "relaxed_in": "r²SCAN", "starting_structure": "a calculated one from the Alexandria database"}, "values": {"sites": {"Cs1": {"Vzz_1e21_V_per_m2": 2.18, "asymmetry": 0.0, "isotope": "133Cs", "quadrupole_coupling_size_MHz": 0.18, "highest_NQR_line_MHz": 0.039}, "Cs2": {"Vzz_1e21_V_per_m2": -1.06, "asymmetry": 0.0, "isotope": "133Cs", "quadrupole_coupling_size_MHz": 0.088, "highest_NQR_line_MHz": 0.019}, "Ag": {"Vzz_1e21_V_per_m2": -0.18, "asymmetry": 0.0}, "Sc": {"Vzz_1e21_V_per_m2": 0.3, "asymmetry": 0.0, "Vzz_axis": "along c", "isotope": "45Sc", "quadrupole_coupling_size_MHz": 1.59, "highest_NQR_line_MHz": 0.341}, "F1": {"Vzz_1e21_V_per_m2": 12.9, "asymmetry": 0.01}, "F2": {"Vzz_1e21_V_per_m2": 5.22, "asymmetry": 0.01}}}, "ground_state": {"method": "r²SCAN", "program": "dft", "energy_above_hull_meV_per_atom": 16, "magnetic_order": "ferromagnetic", "kind_of_order_is_decided_in_this_method": false}, "notes_on_the_results": {"notes": ["At Cs1, Cs2, Ag, F1 and F2, a coarser mesh of k-points may change the gradient by up to a quarter, or by 0.04 × 10²¹ V/m² where it is small.", "The remaining notes are on the crystal's structure and ground state.", "The magnetic order is undecided, since the lowest states are too close to rank with confidence.", "The Ag ions lie on a symmetry axis and, by a rough count from the net moment, may have their d level partly filled. Uniform strains that split it led to no clearly lower state, but no run started from a Jahn–Teller distortion that alternates from ion to ion. So r²SCAN could have missed a gap that needs such a distortion, or an order of the orbitals or charges.", "The ground state's Fermi level lies about 0.2 eV below a gap of about 3.6 eV, with 1 hole between them for every 15 atoms."]}, "run_times": {"this_property": ["r²SCAN single point with electric field gradients, 2 runs (15 atoms, spin-polarised): 35 s (448 k-points) and 41 s (800 k-points) on 16 vCPUs (Intel Xeon)."]}}